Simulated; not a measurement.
{"formula": "YCoGe", "space_group": "Pnma", "property": "vacancy", "of": {"defect": "Co vacancy", "charge": 0}, "method": {"name": "r²SCAN supercell, relaxed in a fixed cell", "program": "dft", "known_error": "In 25 pure metals the vacancy's energy was 0.3 eV from the measured one on average and up to 1.1 eV off; no alloy or metallic compound was checked, and of magnetic compounds only two oxides, whose O vacancies were 0.3 and 0.9 eV too high."}, "notes": ["It is in an antiferromagnetic supercell of 48 atoms that repeats every 10.1 Å.", "The remaining notes are on the crystal's structure and ground state.", "A real form can lie above another if it is made at high pressure or temperature. DFT can also misrank two forms, as r²SCAN puts rutile above anatase, and hcp Co above bcc.", "r²SCAN puts the magnetic metals Cr, Fe and Co too low in energy beside many of their compounds, so one that has been made can seem unstable, most of all where that element is among its competing phases.", "A non-collinear magnetic order, of which none was calculated, may be lower.", "r²SCAN can give a metal moments that are too large, or that the real one lacks, and can choose the wrong order."], "caution": "Some of these results are doubtful; see the notes after them.", "structure": {"cell": {"a": 6.978, "b": 4.244, "c": 7.235}, "sites": [["Y", "4c", 0.0136, 0.25, 0.2017], ["Co", "4c", 0.3448, 0.25, 0.9374], ["Ge", "4c", 0.2041, 0.25, 0.6003]], "relaxed_in": "r²SCAN", "starting_structure": "a calculated one from the Materials Project"}, "values": {"formation_energy_with_its_atom_put_in_its_element_eV": 0.55, "the_same_with_no_atom_moved_eV": 0.77, "element_as": "ferromagnetic fcc Co (space group Fm-3m, lower in r²SCAN than its usual form)", "change_of_net_moment_muB": 1.8}, "ground_state": {"method": "r²SCAN", "program": "dft", "energy_above_hull_meV_per_atom": 26, "magnetic_order": "antiferromagnetic"}, "notes_on_the_results": {"notes": ["Relaxing moves the nearest atoms: 4 Ge by 0.10 Å outwards on average; 3 Y by 0.14 Å inwards.", "A learned potential (PET-OMat) gave DFT its first guess, and found no other low minimum by pushing the atoms around this vacancy.", "The crystal lies above a mixture that has elemental Co, so Co's chemical potential in it may be above the element's, which would raise the energy by as much.", "The remaining notes are on the crystal's structure and ground state.", "Another structure of this formula, one built by analogy with a form of CeCoGe, in space group P4/nmm, lies 19 meV per atom below the crystal.", "In its magnetic order, a distortion strains the crystal by up to 0.4% and shifts atoms by up to 0.02 Å, which is averaged out in the structure that is given."]}, "run_times": {"this_property": ["The learned potential PET-OMat, relaxations of a supercell with a vacancy (47 atoms, 1 defect position): 19 s on 16 vCPUs (AMD EPYC).", "r²SCAN relaxation in a fixed cell, 2 runs (16 k-points, spin-polarised): 3.7 min (48 atoms, 4 steps) and 4.2 min (47 atoms, 5 steps) on 16 vCPUs (Intel Xeon).", "r²SCAN single point (24 atoms, 336 k-points, spin-polarised): 6 s on one H100 GPU.", "r²SCAN single point (24 atoms, 32 k-points, spin-polarised): 1.9 min on 4 vCPUs (AMD EPYC 7R43).", "r²SCAN single point, 2 runs (47 atoms, spin-polarised): 97 s (16 k-points) and 12 min (168 k-points) on 16 vCPUs (Intel Xeon).", "Together these used 5.8 vCPU-hours and 6 s of an H100.", "Its runs, timed or not, include those on the perfect crystal, but not any shared ones behind its element's energy."]}}